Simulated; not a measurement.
{"formula": "TaCoP", "space_group": "Pnma", "property": "barrier to an atom's migration", "of": {"atom": "Co", "mechanism": "interstitial", "path": "the easiest"}, "method": {"name": "r²SCAN in a supercell, on paths from nudged elastic bands in the learned potential PET-OMat", "program": "The DFT code, with UPET 0.3.1 and ASE 3.30 for the paths", "known_error": ""}, "notes": ["The barrier is the least energy, above the lowest form of one isolated interstitial, at which the hops that were found join into an endless path. The energy to make the interstitial, its binding to other defects, and zero-point motion are left out.", "The supercell has 48 atoms and repeats every 9.2 Å, with the crystal's lattice held. The interstitial is neutral, since the crystal is a metal.", "The potential's own figures and the hops' lengths come from structures that the learned potential PET-OMat relaxed and DFT didn't. The potential was trained on PBE.", "Within one search, any second potential only recalculates the energies, with no atom moved, and its figures aren't given here.", "The search follows a limited number of forms and hops, and can miss a lower path.", "Fixed settings of the search for hops, unless a run says otherwise: BFGS relaxes the defect's forms to 0.015 eV/Å or for 150 steps, whichever comes first. Each hop is first relaxed halfway along, in up to 5 of the roomiest ways past the atoms in between. Only hops that may bear on a barrier, and a few more, get a band, by one of those ways. Another way gets one only if its middle lies below that band's top, so a lower way can be missed. A band starts with 5 to 9 images between its ends, and has springs of 1 eV/Å² and the improved tangent. FIRE moves it to 0.3 eV/Å or for 25 steps, and then, with its top image climbing and looser limits for the others, to 0.04 eV/Å or for 80 steps. A band that passes a resting place is split there. A top image that hasn't settled is then moved on its own, by BFGS. A hop is given up if its ends relax to other places, if over 0.12 eV/Å is left on its top image, or if an atom jumps over 2.2 Å between images. In a larger cell BFGS relaxes each form and saddle to 0.01 eV/Å or for 110 steps, with a saddle kept from moving along its unstable mode, or along its band if none is found. It counts as lost there if its fastest atom's distance to one of its 4 nearest neighbours changes by over 0.3 Å. Any band still running 120 minutes into the search is stopped, and so is any relaxation at 180 minutes.", "Fixed settings of the denser bands in PET-OMat: up to 12 hops that still have no saddle, and may decide the easiest path or the barrier that was asked for, get such bands from two starts, and keep the lower. Those have 7 to 35 images between their ends, whatever number the run has set, and springs of 5 eV/Å². FIRE moves them whole for up to 250 steps, and only then do their top images climb, by BFGS. They are given up 220 minutes into the search, and in this potential the search's other two limits on time are 180 minutes longer than usual.", "Fixed settings of DFT's correction of a hop: it takes up to 10 quasi-Newton steps, which start from the potential's force constants and move no atom over 0.2 Å. They end once the next is predicted to change the energy by under 0.02 eV, or 0.06 after the last that is allowed, and that change is added. A saddle whose first forces reach 0.15 eV/Å (rms) is also tested by a step off it, if any step is left.", "The values leave out spin–orbit coupling.", "The remaining notes are on the crystal's structure and ground state.", "r²SCAN can give a metal moments that are too large, or that the real one lacks, and can choose the wrong order."], "caution": "Some of these results are doubtful; see the notes after them.", "values": {"barrier_eV": 1.31, "path_crosses_the_crystal": "along b", "hops_calculated_in_DFT": [{"between": "form C and form C", "atoms_move_by_Å": [1.58, 1.01, 1.0], "saddle_above_the_lowest_form_eV": 1.31}, {"between": "form B and form C", "atoms_move_by_Å": [2.2, 1.52, 1.0], "saddle_above_the_lowest_form_eV": 1.32}, {"between": "form A and form C", "atoms_move_in_step": false, "atoms_move_by_Å": [2.19, 1.92, 1.01], "saddle_above_the_lowest_form_eV": 1.61}, {"between": "form A and form B", "length_Å": 2.01, "direction": "in the ac plane", "saddle_above_the_lowest_form_eV": 1.61}], "energy_above_the_lowest_form_eV": {"form A": 0.0, "form B": 0.43}, "neighbours_of_the_atom_that_moves_farthest": {"at_the_limiting_saddle": "2 P at 2.01 to 2.34 Å and 2 Ta at 2.11 to 2.33 Å", "nearest_other_atom_there": "Co at 2.11 Å", "nearest_P_there_had_they_not_moved": "1.66 to 2.35 Å"}, "by_the_learned_potential_alone": {"barrier_without_size_correction_eV": null, "energies_along_the_limiting_hop_without_size_correction_eV": [0.88, 1.03, 1.23, 1.09, 0.92, 1.11, 1.24, 1.03, 0.88], "limiting_hop_bows_by_Å": 0.6}}, "structure": {"cell": {"a": 6.073, "b": 3.566, "c": 6.94}, "sites": [["Ta", "4c", 0.0223, 0.25, 0.1717], ["Co", "4c", 0.1439, 0.25, 0.5656], ["P", "4c", 0.2795, 0.25, 0.8796]], "relaxed_in": "r²SCAN", "starting_structure": "a calculated one from the Materials Project"}, "ground_state": {"method": "r²SCAN", "program": "dft", "energy_above_hull_meV_per_atom": 0, "magnetic_order": "ferromagnetic"}, "notes_on_the_results": {"notes": ["As the potential relaxes it in this supercell, without DFT, the interstitial can rest in several forms. Form A is at (0.10, 0.25, 0.84), with 1 P at 1.97 Å, 3 Ta at 2.25 to 2.44 Å and 1 Co at 2.25 Å. Form B, which is 0.19 eV higher, is at (0.13, 0.75, 0.17), with 1 P at 2.02 Å, 3 Ta at 2.24 to 2.57 Å and 1 Co at 2.08 Å. Form C, which is 0.88 eV higher, is a pair of Co atoms 1.99 Å apart, in place of one on a site of Co.", "The barrier isn't corrected for the strain between the defect and its periodic copies, which is often worth 0.1 eV. The potential's correction, from a cell of 288 atoms (15.7 Å), wasn't applied, since the potential misses r²SCAN's energy for a form or saddle here by over 0.2 eV. The potential's own barrier is about the same in both cells, at 1.24 and 1.22 eV.", "In the potential, and before any correction for the cell's size, the limiting hop has a resting place on the way, 0.32 eV below the saddle.", "The supercell's net moment is 6.5 μB with the interstitial at rest, and 8.7 at the saddle, where the moving Co has 0.1. Each was started from one pattern of spins, and other states of the spins or orbitals, which weren't searched, could shift the barrier.", "On the potential's interstitial and saddle, r²SCAN found forces of 0.21 eV/Å (rms). Relaxing them in r²SCAN moved atoms by up to 0.10 Å. That took 1 step for the interstitial and 3 steps for the saddle.", "Of 32 candidate hops, the potential has a finished band for 28. The search dropped 1 of the 32 beforehand, for lying over about 5 eV halfway or for sliding to another resting place. With no correction for the cell's size, it has the limiting hop's top at 1.24 eV. The lowest hops that this calculation left to the potential are one from form A to form B, of 1.43 Å along a, with its top at 0.80 eV; one from form A to form C, in which 2 atoms move together, by 3.12 and 1.00 Å, at 1.53 eV; one from form A to form A, of 3.57 Å along b, at 1.53 eV. Those with no finished band include one from form B to form C, in which 2 atoms move, by 2.61 and 1.00 Å, whose roughly relaxed middle lies at 0.26 eV (though its saddle is probably over 0.88).", "Joining hops into one network in all three directions takes 1.65 eV, by a calculation that rests partly on structures which only the potential relaxed.", "The potential's own barrier has no value, since the interstitial's forms shift against each other by 0.33 eV between supercells of 48 and 288 atoms. Taken as they stand, its energies give 1.24 eV in this supercell. PET-OMat takes no spins as input, and learned mostly from parallel ones."]}, "run_times": {"this_property": ["The learned potential PET-OMat, relaxations and nudged elastic bands for an interstitial's hops, then single points of the smaller cell in MACE-MPA-0 (49 atoms, at least 28 paths, minima and saddles relaxed again with 289 atoms): 4.1 h on 16 vCPUs (AMD EPYC).", "The learned potential PET-OMat, finite-difference Hessian to precondition DFT's steps, 6 runs (49 atoms): 28 to 38 s each on 4 vCPUs (AMD EPYC), summing to 3.4 min.", "r²SCAN single point, 18 runs (49 atoms, 105 k-points, spin-polarised): 2.2 to 6.0 min each on 16 vCPUs (AMD EPYC), summing to 74 min.", "Together these used 85 vCPU-hours."]}}